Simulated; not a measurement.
{"formula": "C20H8Cl2N4O4", "space_group": "P2_1/c", "property": "effective masses", "method": {"name": "r²SCAN+rVV10 without spin–orbit coupling or phonons, as the bare bands' conductivity masses, averaged over each edge's carriers at 300 K", "program": "The DFT code and BoltzTraP2 26.3.1"}, "notes": ["A carrier's mass is the harmonic mean over directions.", "The distance to the next band is the least at one k-point, among the states within 0.1 eV of the edge.", "A density-of-states mass gives the effective density of states at 300 K, and can lie under the conductivity mass where a band isn't parabolic.", "Values are capped at 50 mₑ. A heavier mass is only rough, and the interpolation's noise can make it far too light.", "Coordinates of k are in the reciprocal axes of the conventional cell.", "The remaining notes are on the crystal's structure and ground state.", "In a crystal of molecules, the gap in r²SCAN+rVV10 was typically 35 to 45% narrower than by G₀W₀ in our tests."], "caution": "Some of these results are doubtful; see the notes after them.", "values": {"electron_mass_mₑ": 9.6, "electron_masses_by_direction_mₑ": {"along a": 3.8, "along b": 32, "normal to the ab plane": "over 50"}, "electron_density_of_states_mass_mₑ": 8.4, "effective_density_of_conduction_states_at_300_K_per_cm3": 6.1e+20, "conduction_bottom_at": "Γ", "distance_to_the_next_conduction_band_eV": 0.0, "hole_mass_mₑ": 12, "hole_masses_by_direction_mₑ": {"along b": 9.4, "at 14° from the normal to the bc plane": 14, "at 14° from c": 14}, "hole_density_of_states_mass_mₑ": 11, "effective_density_of_valence_states_at_300_K_per_cm3": 8.9e+20, "valence_top_at": "near k = (0.5, 0.13, 0)", "distance_to_the_next_valence_band_eV": 0.0}, "structure": {"cell": {"a": 7.938, "b": 7.52, "c": 13.46, "beta": 93.8}, "sites": [["C", "4e", 0.0268, 0.2235, 0.1413], ["C", "4e", 0.0738, 0.0984, 0.6317], ["C", "4e", 0.1377, 0.1087, 0.1947], ["C", "4e", 0.1617, 0.0221, 0.9249], ["C", "4e", 0.2285, 0.0496, 0.6779], ["C", "4e", 0.2729, 0.7352, 0.9268], ["C", "4e", 0.2903, 0.1747, 0.2344], ["C", "4e", 0.3391, 0.0305, 0.9648], ["C", "4e", 0.4057, 0.6408, 0.4663], ["C", "4e", 0.4304, 0.1784, 0.9981], ["H", "4e", -0.0061, 0.0011, 0.5931], ["H", "4e", 0.1071, 0.5292, 0.7048], ["H", "4e", 0.3795, 0.087, 0.2744], ["H", "4e", 0.3789, 0.188, 0.4948], ["O", "4e", 0.0616, 0.1427, 0.9165], ["O", "4e", 0.2822, 0.576, 0.9177], ["N", "4e", 0.1285, 0.6593, 0.4007], ["N", "4e", 0.3371, 0.1552, 0.7272], ["Cl", "4e", 0.289, 0.6731, 0.1731]], "relaxed_in": "r²SCAN+rVV10", "starting_structure": "a measured one from the Crystallography Open Database"}, "ground_state": {"method": "r²SCAN+rVV10", "program": "dft", "energy_above_hull_meV_per_atom": 281, "magnetic_order": "none"}, "notes_on_the_results": {"notes": ["Electrons, whose edge lies at Γ: 3.75 mₑ along a, 31.7 along b and 74 normal to the ab plane, with a harmonic mean of 9.63. Their density-of-states mass, with all bands and valleys, is 8.44 mₑ. At the edge's own wavevector, the next band lies 0.03 eV higher. Among the states within 0.1 eV of the edge, that vertical distance falls to zero.", "The valence band comes within 0.02 eV of its top at Γ too.", "HSE06 puts the valence top at zone-boundary point k = (0.5, 0, 0), so the holes' masses may differ from these.", "The remaining notes are on the crystal's structure and ground state.", "Its volume ends 6% smaller and its cell's c ends 6% shorter than in the measured structure from which it began. The calculation leaves out thermal and zero-point expansion."], "on_the_method": {"known_error": "We have no test on crystals of molecules or on bands as narrow as its electrons' and holes', whose masses depend strongly on the functional, and whose real carriers often hop as small polarons."}}, "run_times": {"this_property": ["r²SCAN+rVV10 single point with band energies, 6 runs (76 atoms, 12 k-points): from 10 s (bands at 26 k-points) to 2.5 min (bands at 320 k-points) on 16 vCPUs, summing to 6.3 min.", "BoltzTraP2, band interpolation and Boltzmann transport (76 atoms, 14 bands, 372 irreducible k-points): 4 s on 4 vCPUs (AMD EPYC).", "Together these used 1.7 vCPU-hours."]}}